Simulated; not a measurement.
{"formula": "SrBi2O6", "space_group": "P-31m", "property": "relaxed structure and formation energy", "method": {"name": "r²SCAN", "program": "dft", "known_error": "On oxides and halides in our tests, it missed measured formation enthalpies by 0.07 eV per atom and volumes by 1% on average. Its competing phases and elements may have used one too. Put on one zero, their energies agreed within 0.13 meV per atom in nine of ten, but about one magnetic run in fifty ended in another state."}, "notes": ["A learned potential took the relaxation's first steps, and DFT finished it. No distortion of lower symmetry was looked for, except any that an order of spins or orbitals brings, so the crystal may be unstable against one.", "The values with spin–orbit coupling rest on a further run, with no atom moved. All the others leave it out. In our tests on four compounds of Pb, formation energies lay 0.12 eV per atom below measured enthalpies on average without the coupling, and 0.03 below with it.", "The hull is built from a list of measured and predicted phases of these elements, in the same method. Most of those were relaxed by a learned potential and then loosely by DFT, which in a few left the potential's cell as it was.", "Without spin–orbit coupling, which lowers free atoms of Tl, Pb, Bi and Po, the cohesive energy is too high.", "The formation energy is relative to fcc Sr (ferromagnetic in r²SCAN, unlike the real metal; the moments lower that metal by about 8 meV per Sr atom), rhombohedral Bi and O₂ molecules.", "The gap in r²SCAN is typically 20 to 30% too narrow, by our tests."], "structure": {"cell": {"a": 5.571, "c": 5.369}, "sites": [["Sr", "1a", 0, 0, 0], ["Bi", "2d", "1/3", "2/3", 0.5], ["O", "6k", 0.3706, 0, 0.2831]], "relaxed_in": "r²SCAN", "before_relaxation": {"source": "a measured one from the Crystallography Open Database", "space_group": "P-31m", "cell": {"a": 5.541, "c": 5.34}, "sites": [["Sr", "1a", 0, 0, 0], ["Bi", "2d", "1/3", "2/3", 0.5], ["O", "6k", 0.3722, 0, 0.2764]]}}, "values": {"formation_energy_eV_per_atom": -1.493, "energy_above_hull_meV_per_atom": 21, "cohesive_energy_eV_per_atom": 4.09, "band_gap_eV": 1.77, "gap_is_direct": false, "least_direct_gap_eV": 2.02, "density_g_per_cm3": 6.92, "volume_Å3_per_atom": 16.04, "magnetic_order": "none", "formation_energy_with_spin_orbit_eV_per_atom": -1.391, "band_gap_with_spin_orbit_eV": 1.81, "least_direct_gap_with_spin_orbit_eV": 2.03, "dimensions_of_bonding": 3, "is_polar": false, "nearest_neighbours_Å": {"Bi–O": 2.11, "Sr–O": 2.56}, "neighbours": {"Sr": "6 O at 2.56 Å [SrO₆ octahedron]", "Bi": "6 O at 2.11 Å [BiO₆ octahedron, angles 81 to 95°]", "O": "2 Bi at 2.11 Å (99° apart) and 1 Sr at 2.56 Å"}, "shortest_distances_of_other_pairs_Å": {"Bi–Bi": 3.22}, "lowest_mixture_of_other_formulas": [{"formula": "Sr2Bi2O7", "space_group": "Imma", "share_of_atoms": 0.611, "formation_energy_eV_per_atom": -1.875, "structure_is_by_analogy": true}, {"formula": "BiO2", "space_group": "C2/c", "share_of_atoms": 0.333, "formation_energy_eV_per_atom": -1.1, "structure_is_from": "the Materials Project"}, {"formula": "O2", "space_group": "C2/m", "share_of_atoms": 0.056, "formation_energy_eV_per_atom": -0.028, "structure_is_from": "the Materials Project"}], "energy_above_that_mixture_meV_per_atom": 21}, "measured": ["Measured at an unlisted temperature: a = 5.541 Å and c = 5.340 Å (Kumada et al., Journal of Asian Ceramic Societies 2, 150, 2014; COD 1544910). The relaxed volume is 1.6% larger. In the measured cell, the relaxed fractional coordinates put every atom within 0.04 Å of its measured place.", "Measured: band gap 1.93 eV (PbSb2O6 type).", "Measured: optical gap 2.0 eV (diffuse reflectance).", "Measured: volume 15.77 Å³/atom (diffraction)."], "notes_on_the_results": {"notes": ["Through its 6 O, Sr shares corners with 12 Bi. Through its 6 O, Bi shares edges with 3 Bi, and corners with 6 Sr.", "Learned potentials relaxed some other structures of this formula and put them higher, and DFT didn't calculate them, so one may still be lower. The nearest are in space groups P6_3/mcm and P4_2/mnm, and are estimated to lie about 15 and 125 meV per atom higher.", "The relaxed crystal is itself among the listed phases, and the Materials Project or the COD lists a sample in its space group.", "No moments survive from a start with parallel spins.", "The band gap is indirect, from a point near k = (0.33, 0.33, 0.24) to Γ. The least direct gap lies at Γ. Here k is in the reciprocal axes of the conventional cell."]}, "run_times": {"relaxation_and_ground_state": ["r²SCAN single point, 3 runs (9 atoms): from 4 s (4×4×4 k-mesh) to 7 s (7×7×7 k-mesh) on 4 vCPUs, summing to 17 s.", "r²SCAN relaxation (9 atoms, 80 k-points, 4 steps): 18 s on 4 vCPUs (AMD EPYC 7R43).", "r²SCAN single point with band energies, 3 runs (9 atoms, 80 k-points): from 4 s (bands at 66 k-points) to 4 s (bands at 21 k-points) on 4 vCPUs, summing to 12 s.", "r²SCAN+SOC single point with band energies (9 atoms, 4×4×4 k-mesh, bands at 11 k-points): 18 s on 4 vCPUs (Intel Xeon Platinum 8259CL).", "Together these used 4.3 vCPU-minutes."]}}